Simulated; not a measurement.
{"step": "SiCl2N(C(CH3)(NCH(CH3)2))(CH(CH3)2)* → SiClN(C(CH3)(NCH(CH3)2))(CH(CH3)2)* + Cl*", "face": "NiSi(111)", "about": "Part of a network of reactions for the thermal atomic layer deposition of NiSi on itself. The slab was cut from the crystal at rev-vdW-DF2's lattice (a = 5.156, b = 3.364, c = 5.600 Å), and is 8.2 Å thick, with its lowest 57% of atoms held and Ni and Si outermost. In rev-vdW-DF2 it had the lowest surface energy, by only 1 to 3%, of 39 endings of 9 low-index faces that aren't polar, each in its smallest cell, at chemical potentials midway between those of the film's equilibria with its two neighbouring solids. In rev-vdW-DF2's tests of this slab with Cl, CO and an adatom, a finer k-mesh than the energies' moved an energy of adsorption by up to 0.01 eV (0.8%), a wider cell (where the site was the same) by 0.009 eV (0.7%), and more held layers by 0.03 eV (2.3%), where the percentages are of those energies' mean size.", "method": "Plane-wave PAW DFT in our DFT code. rev-vdW-DF2 made the structures and vibrations, from starts that learned potentials proposed, and r²SCAN+rVV10, optB88-vdW and RPBE are single points on those structures. optB88-vdW is close kin to rev-vdW-DF2, so their agreement shows little, and RPBE has no dispersion, so it binds large fragments too weakly. A star marks what is adsorbed. Each fragment is alone in its cell on a clean face, where a film that grows is crowded and rough. Energies are electronic, with no zero-point energy unless they say so. The slab is Ni56Si64, with its lowest 68 atoms held, in a cell of 1.54 nm² by 27.5 Å, with a dipole correction. Its k-mesh is 2×2 shifted for structures and 3×3 shifted for energies, which are extrapolated from a Gaussian smearing of 0.2 eV. Each energy had a search for lower electronic states. rev-vdW-DF2's also tested for a magnet, and the other methods have spin only where it found one. Wavenumbers are with the slab held still, so by the reduced mass the stretch of a bond to one of its atoms is too low, by up to about half where that atom is much the lighter. Reactants and products are each at their lowest found, and apart, from runs that aren't among those timed here. Atoms count as bonded within 1.22 times the sum of their covalent radii plus 0.1 Å, and hollows of different stacking aren't told apart.", "search": "The learned potential PET-MAD began 18 scans and 40 guesses with the bonds half made, and refined the lowest, which it also tried at 24 other places. Another learned potential climbed from 32 copies of the lowest tops. DFT tried 4 of the lowest paths, and a lower one may exist. Moves between sites and conformers are taken to be faster than the step. One calculator jumped between all these structures, which is the likely cause of any warning on its trajectory's energy.", "known_errors": ["Against 15 barriers of small molecules on Ru, Rh, Ir and NiAl, derived from measurements (three are those of functionals that match molecular beams, one of them RPBE), the mean absolute error was 0.41 eV (46% of the mean size) in rev-vdW-DF2, 0.50 (55%) in r²SCAN+rVV10, 0.35 (39%) in optB88-vdW and 0.16 (18%) in RPBE. On average rev-vdW-DF2 put the 7 from the gas 0.56 eV (77%) too low, the 5 splittings on the surface 0.29 eV (31%) too low and the 3 recombinations 0.28 eV (22%) too high. In rev-vdW-DF2, 29 differences between them of over 0.2 eV (0.87 on average) were 58% off, and 86% had the right sign. So rev-vdW-DF2 missed our pass mark (0.2 eV and 25%, with differences under 50% off and 85% right in sign). RPBE met it. Trends between faces are barely tested. No measured case had a halogen, a precursor or a large ligand, or was on Mo or a silicide.", "A random 162 steps were searched again on PET-MAD alone, about three times as hard and from another seed. In rev-vdW-DF2 its top was over 0.1 eV lower (about 14% of a typical barrier) in 24, and that much higher in 11. Only 10 of the lower ones were converged saddles that lead to the products, and those were at most 0.5 eV lower.", "As a test of the program alone, VASP made r²SCAN+rVV10 single points on the same structures for 1099 steps of smaller fragments without spin. Its barriers differed from our DFT code's by a mean 0.004 eV (0.6% of their mean size), and by at most 0.03."], "outcome": "The top is a saddle that was converged on DFT's forces, with a negative curvature along its mode. DFT relaxations from its two sides gave the structures before and after it. Those could stop at 0.05 eV/Å, so either may be a shelf and no true minimum.", "top_above_the_reactants_eV": {"rev-vdW-DF2": 0.34, "r²SCAN+rVV10": 0.25, "optB88-vdW": 0.36, "RPBE": 0.45, "range": "0.20 eV, 57% of their mean size (0.11 eV without RPBE)"}, "reaction_energy_eV": {"rev-vdW-DF2": -0.69, "r²SCAN+rVV10": -0.86, "optB88-vdW": -0.61, "RPBE": -0.63, "range": "0.25 eV, 36% of their mean size (0.25 eV without RPBE)", "signs": "agree"}, "rates": {"about": "By transition-state theory, at kT/h over the highest in free energy of the top and the two sides, with no tunnelling, diffusion or count of equivalent paths. Where two fragments meet, a constant is per site, and is to be multiplied by both coverages. The adsorbate's atoms vibrate harmonically on a rigid slab, with imaginary modes and those under 50 cm⁻¹ raised to that, which understates the entropy of what is loosely bound.", "°C": [200, 300, 400], "forward": {"rev-vdW-DF2_zero_point_change_to_the_top_eV": -0.07, "rev-vdW-DF2_prefactor_over_the_top_at_300_°C_per_s": "1.3e+12", "log10_rate_constant_per_s": {"rev-vdW-DF2": [9.3, 9.8, 10.2], "r²SCAN+rVV10": [10.2, 10.6, 10.8], "optB88-vdW": [9.0, 9.6, 10.0], "RPBE": [8.0, 8.8, 9.3], "range": [2.2, 1.8, 1.5], "range_without_RPBE": [1.2, 1.0, 0.8]}}, "backward": {"rev-vdW-DF2_zero_point_change_to_the_top_eV": -0.01, "rev-vdW-DF2_prefactor_over_the_top_at_300_°C_per_s": "2.3e+12", "log10_rate_constant_per_s": {"rev-vdW-DF2": [1.5, 3.4, 4.8], "r²SCAN+rVV10": [0.6, 2.6, 4.1], "optB88-vdW": [2.1, 3.9, 5.2], "RPBE": [0.9, 2.9, 4.3], "range": [1.5, 1.3, 1.1], "range_without_RPBE": [1.5, 1.3, 1.1]}}}, "in_rev-vdW-DF2": {"apart": {"SiCl2N(C(CH3)(NCH(CH3)2))(CH(CH3)2)*": "N to 1 Si; Si to 1 Ni", "SiClN(C(CH3)(NCH(CH3)2))(CH(CH3)2)*": "C to 1 Si; N to 1 Si; Si to 1 Ni and 3 Si", "Cl*": "Cl to 1 Si"}, "along_the_path": {"before": {"eV_against_the_top_on_the_structures_mesh": -0.01, "parting_Si28–Cl30_Å": 2.36, "bonded": "C to 1 Si; N to 1 Si; Si to 1 Ni; Cl to 1 Si"}, "top": {"eV_against_the_top_on_the_structures_mesh": 0.0, "parting_Si28–Cl30_Å": 2.68, "bonded": "C to 1 Si; N to 1 Si; Si to 1 Ni and 1 Si; Cl to 1 Si"}, "after": {"eV_against_the_top_on_the_structures_mesh": -0.02, "parting_Si28–Cl30_Å": 3.12, "bonded": "C to 1 Si; N to 1 Si; Si to 1 Ni and 1 Si; Cl to 1 Si"}}, "at_the_top": {"bonds_to_the_slab_Å": {"C5–Si(s)": [2.11], "N6–Si(s)": [1.76], "Si28–Ni(s)": [2.13], "Si28–Si(s)": [2.91], "Cl30–Si(s)": [2.22]}, "own_bonds_Å": {"C1–C5": 1.54, "C5–N6": 1.48, "N6–C7": 1.5, "C7–C9": 1.53, "C7–C13": 1.53, "C5–N17": 1.5, "N17–C18": 1.5, "C18–C20": 1.53, "C18–C24": 1.53, "N17–Si28": 1.72, "Si28–Cl29": 2.1, "Si28–Cl30": 2.68}, "bader_charge_e": -1.45, "bader_charges_e": {"C1": 0.01, "C5": 0.15, "N6": -1.37, "C7": 0.33, "C9": 0.01, "C13": 0.01, "N17": -1.41, "C18": 0.34, "C20": 0.02, "C24": 0.03, "Si28": 1.89, "Cl29": -0.74, "Cl30": -0.7}, "work_function_eV": {"clean": 4.92, "with_it": 4.22}, "d_band_centre_of_the_bonded_atoms_when_clean_eV": -2.01, "largest_move_of_a_slab_atom_Å": 0.38, "wavenumbers_cm-1": "26i 38 55 62 82 91 107 124 126 131 157 170 183 195 205 212 215 232 256 263 266 276 306 325 358 364 388 411 456 470 498 515 546 637 653 829 847 865 876 895 899 911 921 946 976 1024 1055 1061 1094 1110 1115 1124 1152 1165 1282 1289 1325 1343 1347 1352 1363 1368 1401 1411 1414 1426 1428 1431 1436 1446 1448 1450 1458 2898 2898 2925 2938 2948 2952 2971 2989 2989 3005 3008 3009 3017 3021 3034 3052 3068", "structure_Å": "C1 0.00 0.00 2.66; H2 -0.85 0.69 2.70; H3 0.28 -0.24 3.70; H4 -0.34 -0.93 2.18; C5 1.16 0.64 1.88; N6 2.31 -0.27 1.71; C7 2.75 -1.09 2.88; H8 2.51 -0.50 3.77; C9 2.05 -2.45 3.01; H10 2.42 -2.98 3.90; H11 2.28 -3.08 2.13; H12 0.96 -2.37 3.09; C13 4.27 -1.33 2.89; H14 4.56 -2.13 2.18; H15 4.58 -1.65 3.89; H16 4.84 -0.43 2.61; N17 1.48 1.97 2.48; C18 2.15 2.28 3.78; H19 1.97 3.36 3.91; C20 1.57 1.63 5.04; H21 1.79 0.56 5.13; H22 2.01 2.13 5.92; H23 0.48 1.77 5.09; C24 3.67 2.14 3.69; H25 4.05 2.61 2.77; H26 4.14 2.64 4.55; H27 4.00 1.10 3.70; Si28 0.52 3.24 1.84; Cl29 -0.88 3.85 3.28; Cl30 1.74 5.60 2.18; Si(s) 0.34 1.02 -0.03; Si(s) 2.87 -0.64 0.09; Ni(s) 0.44 3.37 -0.28; Si(s) 1.76 5.29 -0.03"}}, "notes": ["Whatever has over nine atoms other than H is in a wider cell than the rest. Each energy is taken against its own cell's clean slab."], "doubts": ["Some of these results are doubtful; see the notes after them."], "notes_on_the_results": {"doubts": ["SiClN(C(CH3)(NCH(CH3)2))(CH(CH3)2)* moves an atom of the slab by 1.02 Å, so it doesn't simply lie on the face as that was cut."]}, "run_times": ["a search for a fragment's poses with the learned potential PET-MAD (150 atoms): 1,570 s on 16 vCPUs (AMD EPYC).", "a search for a step's saddles with the learned potential PET-MAD (150 atoms): 1,431 s on 16 vCPUs (Intel Xeon).", "rev-vdW-DF2 search for a saddle and its ends in our DFT code, with the learned potential PET-MAD choosing the steps, 2 runs (150 atoms): 1,047 to 2,729 s each on 16 vCPUs (Intel Xeon).", "rev-vdW-DF2 relaxation of a slab in our DFT code (120 atoms): 55 s on 16 vCPUs (AMD EPYC).", "rev-vdW-DF2 single point on a slab in our DFT code, with a search for lower electronic states, 3 runs (120 to 150 atoms): 36 to 726 s each on 16 vCPUs (AMD EPYC).", "r²SCAN+rVV10 single point on a slab in our DFT code, with a search for lower electronic states, 2 runs (120 to 150 atoms): 214 to 308 s each on 16 vCPUs (AMD EPYC).", "optB88-vdW single point on a slab in our DFT code, with a search for lower electronic states, 2 runs (120 to 150 atoms): 69 to 109 s each on 16 vCPUs (AMD EPYC).", "RPBE single point on a slab in our DFT code, with a search for lower electronic states, 2 runs (120 to 150 atoms): 54 to 184 s each on 16 vCPUs (AMD EPYC).", "searches for saddles and their ends with a learned potential, and not DFT (150 atoms): 26 s on one shared H100.", "rev-vdW-DF2 force constants of an adsorbate by finite differences in our DFT code, 5 runs (150 atoms): 1,044 to 3,799 s each on 16 vCPUs (AMD EPYC, Intel Xeon)."]}